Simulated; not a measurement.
{"step": "CO* → C* + O*", "covered_by": "I*, 7 in the cell, or 6.2 a nm²", "face": "Mo(110)", "about": "Part of a network of reactions for the thermal atomic layer deposition of Mo on itself. The slab was cut from the crystal at rev-vdW-DF2's lattice (a = 3.149 Å), and is 6.7 Å thick, with its lowest 50% of atoms held. In rev-vdW-DF2's tests of this slab with Cl, CO and an adatom, a finer k-mesh than the energies' moved an energy of adsorption by up to 0.03 eV (1.5%), a wider cell (where the site was the same) by 0.02 eV (0.8%), and more held layers by 0.02 eV (0.9%), where the percentages are of those energies' mean size. ", "method": "Plane-wave PAW DFT in our DFT code. rev-vdW-DF2 made the structures and vibrations, from starts that learned potentials proposed, and r²SCAN+rVV10, optB88-vdW and RPBE are single points on those structures. optB88-vdW is close kin to rev-vdW-DF2, so their agreement shows little. RPBE has no dispersion, so it binds large fragments too weakly, to the slab and to each other. A star marks what is adsorbed. Energies are electronic, with no zero-point energy unless they say so. PET-MAD ran with D3 dispersion. The slab is Mo64, with its lowest 32 atoms held, in a cell of 1.12 nm² by 22.5 Å, with a dipole correction. Its k-mesh is 2×2 shifted for structures and 3×3 for energies, which are extrapolated from a Gaussian smearing of 0.2 eV. Each energy had a search for lower electronic states. rev-vdW-DF2's also tested for a magnet, and the other methods have spin only where it found one. In a bond or a structure the slab's atoms are marked (s) and the layer's (l), and z is from the slab's highest atom under the layer alone. Atoms count as bonded within 1.22 times the sum of their covalent radii plus 0.1 Å, and hollows of different stacking aren't told apart. Wavenumbers are with the slab held still, so by the reduced mass the stretch of a bond to one of its atoms is too low, by up to about half where that atom is much the lighter. The layer is held still too, so the stretch of a heavy atom's bond to one of its light atoms can be several times too low. The layer's copies are spectators, and whatever the equation names is added to them. Every structure has that same count, which stay whole on the slab but are arranged anew, and its energy is taken against the layer alone, as its own search arranged it, which needn't be the lowest way. What is added can squeeze the spectators into the rest of a small cell, which can cost more than on a wide face at this coverage. Only a metal atom that is added, bare or in a complex, may bond to spectators, and not if one of its ligands is their like. Any other bond to one counts as another species, and so as another step. Whether such a layer would form, or last at a process's temperature, isn't tested here. Each reactant and product is at its lowest found, in a cell of its own with the whole layer.", "the_layer_alone_in_rev-vdW-DF2": {"copies_by_their_bonds": {"I to 3 Mo": 6, "I to 4 Mo": 1}}, "search": "The learned potential PET-MAD began 18 scans and 40 guesses with the bonds half made, tried tops in 64 further arrangements of the spectators, and refined the lowest. DFT tried 1 of its lowest paths, and a lower one may exist. Moves between sites, of the spectators too, are taken to be faster than the step.", "known_errors": ["Against 15 barriers of small molecules on Ru, Rh, Ir and NiAl, derived from measurements (three are those of functionals that match molecular beams, one of them RPBE), the mean absolute error was 0.41 eV (46% of the mean size) in rev-vdW-DF2, 0.50 (55%) in r²SCAN+rVV10, 0.35 (39%) in optB88-vdW and 0.16 (18%) in RPBE. On average rev-vdW-DF2 put the 7 from the gas 0.56 eV (77%) too low, the 5 splittings on the surface 0.29 eV (31%) too low and the 3 recombinations 0.28 eV (22%) too high. In rev-vdW-DF2, 29 differences between them of over 0.2 eV (0.87 on average) were 58% off, and 86% had the right sign. So rev-vdW-DF2 missed our pass mark (0.2 eV and 25%, with differences under 50% off and 85% right in sign). RPBE met it. Trends between faces are barely tested. No measured case had a halogen, a precursor or a large ligand, or was on Mo or a silicide.", "That check is of clean faces. Among spectators only two values were checked, water's binding among O on Ru and CO's barrier to burning among O on Rh (with 0.44 of a layer, against the measured 0.5), and the mean absolute error was 0.18 eV (20% of the mean size) in rev-vdW-DF2, 0.33 (37%) in r²SCAN+rVV10, 0.18 (21%) in optB88-vdW and 0.27 (30%) in RPBE. These are too few for a pass.", "A lower arrangement may exist. A fragment that is no step's reactant has seldom had such a start.", "Of 161 random states and tops on covered faces, a search twice as long from another seed found one lower by over 0.1 eV for 29 (18%), by 1.12 eV at most, and only a higher one for 25. It found one for 1 of the 2 that had none.", "In 14 random cases with no spin in the narrower cells, VASP's r²SCAN+rVV10 gave the saddles' heights over their two ends within 0.008 eV of this program's on average (1.0% of their mean size), and 0.04 eV at worst."], "outcome": "The top is a saddle that was converged on DFT's forces, with a negative curvature along its mode. DFT relaxations from its two sides gave the structures before and after it. Those could stop at 0.05 eV/Å, so either may be a shelf and no true minimum.", "top_above_the_reactants_eV": {"covered": {"rev-vdW-DF2": 1.21, "r²SCAN+rVV10": 1.24, "optB88-vdW": 1.31, "RPBE": 1.56, "range": "0.35 eV, 26% of their mean size (0.10 eV without RPBE)"}, "clean": {"rev-vdW-DF2": 0.83, "r²SCAN+rVV10": 0.9, "optB88-vdW": 0.82, "RPBE": 1.03}}, "top_above_the_free_molecule_eV": {"covered": {"rev-vdW-DF2": -0.54, "r²SCAN+rVV10": -0.61, "optB88-vdW": -0.4, "RPBE": 0.44, "range": "1.05 eV, 211% of their mean size (0.21 eV without RPBE)", "signs": "differ, but only by RPBE's"}, "clean": {"rev-vdW-DF2": -1.14, "r²SCAN+rVV10": -1.26, "optB88-vdW": -1.08, "RPBE": -0.42}}, "top_above_the_products_eV": {"covered": {"rev-vdW-DF2": 2.53, "r²SCAN+rVV10": 2.74, "optB88-vdW": 2.56, "RPBE": 2.5, "range": "0.24 eV, 9% of their mean size (0.21 eV without RPBE)"}, "clean": {"rev-vdW-DF2": 2.56, "r²SCAN+rVV10": 2.78, "optB88-vdW": 2.54, "RPBE": 2.42}}, "reaction_energy_eV": {"covered": {"rev-vdW-DF2": -1.32, "r²SCAN+rVV10": -1.5, "optB88-vdW": -1.25, "RPBE": -0.93, "range": "0.57 eV, 46% of their mean size (0.25 eV without RPBE)", "signs": "agree"}, "clean": {"rev-vdW-DF2": -1.73, "r²SCAN+rVV10": -1.88, "optB88-vdW": -1.71, "RPBE": -1.4}}, "rise_of_the_top_from_the_clean_face_eV": {"rev-vdW-DF2": 0.6, "r²SCAN+rVV10": 0.65, "optB88-vdW": 0.68, "RPBE": 0.87, "range": "0.27 eV, 39% of their mean size (0.08 eV without RPBE)", "signs": "agree"}, "rates": {"about": "By transition-state theory, at kT/h over the highest in free energy of the top and the two sides, with no tunnelling, diffusion or count of equivalent paths. Where two fragments meet, a constant is per site, and is to be multiplied by both coverages. The adsorbate's atoms vibrate harmonically on a rigid slab, with imaginary modes and those under 50 cm⁻¹ raised to that, which understates the entropy of what is loosely bound. They leave out the layer's own vibrations and the entropy of its arrangements.", "°C": [200, 300, 400], "forward": {"rev-vdW-DF2_zero_point_change_to_the_top_eV": -0.05, "rev-vdW-DF2_prefactor_over_the_top_at_300_°C_per_s": "9.8e+11", "log10_rate_constant_per_s": {"rev-vdW-DF2": [-0.3, 1.8, 3.3], "r²SCAN+rVV10": [-0.7, 1.5, 3.1], "optB88-vdW": [-1.4, 0.9, 2.6], "RPBE": [-4.1, -1.3, 0.7], "range": [3.8, 3.1, 2.6], "range_without_RPBE": [1.1, 0.9, 0.7]}}, "backward": {"rev-vdW-DF2_zero_point_change_to_the_top_eV": -0.03, "rev-vdW-DF2_prefactor_over_the_top_at_300_°C_per_s": "9.2e+12", "log10_rate_constant_per_s": {"rev-vdW-DF2": [-13.7, -9.0, -5.7], "r²SCAN+rVV10": [-15.9, -10.8, -7.3], "optB88-vdW": [-14.0, -9.2, -5.9], "RPBE": [-13.3, -8.7, -5.5], "range": [2.6, 2.1, 1.8], "range_without_RPBE": [2.2, 1.8, 1.6]}}, "from_the_gas": {"about": "Of an ideal gas that is trapped at every collision, and then either leaves or takes this step, on 15 sites a nm². It assumes a free way to where the path begins, which may be a ready hole in the layer, so the real chance may be orders of magnitude lower.", "collisions_per_site_and_s_at_10_Pa": [15000.0, 14000.0, 13000.0], "log10_chance_per_collision_if_the_way_in_is_free": {"rev-vdW-DF2": [0.0, -0.1, -0.2], "r²SCAN+rVV10": [0.0, 0.0, -0.1], "optB88-vdW": [-0.2, -0.6, -1.0], "RPBE": [-8.7, -7.9, -7.2], "range": [8.7, 7.9, 7.1], "range_without_RPBE": [0.2, 0.6, 0.9]}}}, "in_rev-vdW-DF2": {"apart": {"CO*": "C to 1 Mo", "C*": "C to 5 Mo", "O*": "O to 3 Mo"}, "along_the_path": {"before": {"eV_against_the_top_on_the_structures_mesh": -0.79, "parting_C1–O2_Å": 1.33, "bonded": "C to 4 Mo; O to 2 Mo"}, "top": {"eV_against_the_top_on_the_structures_mesh": 0.0, "parting_C1–O2_Å": 1.79, "bonded": "C to 5 Mo; O to 2 Mo"}, "after": {"eV_against_the_top_on_the_structures_mesh": -1.5, "parting_C1–O2_Å": 2.65, "bonded": "C to 5 Mo; O to 3 Mo"}}, "at_the_top": {"bonds_to_the_slab_Å": {"C1–Mo(s)": [1.97, 2.02, 2.14, 2.21, 2.41], "O2–Mo(s)": [2.01, 2.1]}, "bader_charge_e": -1.83, "bader_charges_e": {"C1": -0.96, "O2": -0.87}, "work_function_eV": {"the_layer_alone": 4.12, "with_it": 4.18}, "wavenumbers_cm-1": "468i 230 330 467 495 778", "to_the_nearest_spectators_Å": ["O2–I(l) 3.40", "O2–I(l) 3.48", "C1–I(l) 3.82"], "structure_Å": "C1 0.00 0.00 0.17; O2 0.42 -1.25 1.39; Mo(s) 0.00 -0.06 -2.24; Mo(s) -1.15 -1.65 0.05; Mo(s) -1.76 1.17 -0.21; Mo(s) 1.74 -1.32 -0.12; Mo(s) 1.13 1.58 -0.14; I(l) -2.76 -2.06 2.29; I(l) 0.93 -4.58 2.27; I(l) 1.01 3.04 2.25"}}, "doubts": ["The barrier to getting through the layer from the gas has no estimate here, and may be what limits this step."], "run_times": ["a search for a fragment's layers with the learned potential PET-MAD (74 atoms): 528 s on 16 vCPUs (AMD EPYC).", "anneals by molecular dynamics, and relaxations with a learned potential, and not DFT (71 atoms): 73 s on one shared H100.", "relaxations with a learned potential, and not DFT (71 atoms): 1 s on one shared H100.", "rev-vdW-DF2 relaxation of a slab in our DFT code, 5 runs (71 atoms): 49 to 167 s each on 16 vCPUs (AMD EPYC, Intel Xeon).", "rev-vdW-DF2 single point on a slab in our DFT code, with a search for lower electronic states, 3 runs (71 to 73 atoms): 50 to 988 s each on 16 vCPUs (AMD EPYC, Intel Xeon).", "a search for a fragment's poses with the learned potential PET-MAD (66 atoms): 71 s on 16 vCPUs (AMD EPYC).", "a search for a step's saddles with the learned potential PET-MAD, 2 runs (66 to 73 atoms): 425 to 467 s each on 16 vCPUs (AMD EPYC, Intel Xeon).", "a search for a fragment's poses among spectators with the learned potential PET-MAD (73 atoms): 200 s on 16 vCPUs (Intel Xeon).", "rev-vdW-DF2 search for a saddle and its ends in our DFT code, with the learned potential PET-MAD choosing the steps (73 atoms): 1,209 s on 16 vCPUs (Intel Xeon).", "r²SCAN+rVV10 single point on a slab in our DFT code, with a search for lower electronic states, 2 runs (71 to 73 atoms): 151 to 153 s each on 16 vCPUs (AMD EPYC).", "optB88-vdW single point on a slab in our DFT code, with a search for lower electronic states, 2 runs (71 to 73 atoms): 46 to 79 s each on 16 vCPUs (AMD EPYC, Intel Xeon).", "RPBE single point on a slab in our DFT code, with a search for lower electronic states, 2 runs (71 to 73 atoms): 42 to 63 s each on 16 vCPUs (AMD EPYC, Intel Xeon).", "rev-vdW-DF2 force constants of an adsorbate by finite differences in our DFT code (73 atoms): 291 s on 16 vCPUs (Intel Xeon)."]}